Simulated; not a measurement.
{"series": "Core levels after adsorption of compounds of Mo on bare Ge(100), with buckled dimers (p(2×2))", "what_changes": "the ligands", "about": "These values are gathered from the members' own records, and the series may have further members that aren't given here. A pair of members is compared in the methods that have both. The methods disagree on it if two put it in opposite orders, each by more than any stated margin, and it's otherwise too close to tell if one is within that margin. Signs are counted likewise. A percentage is null where the mean size is within the margin. Agreement between methods doesn't show that they're right.", "quantities": [{"quantity": "Mo 3d5/2 binding energy from the clean face's vacuum level, in eV", "methods_and_checks": ["Plane-wave PAW DFT in VASP 6.6.1, as the difference of total energies with and without a core hole, corrected on a surface for the hole's periodic images. Each functional takes the same structure, which r²SCAN+rVV10 in our DFT code relaxed, mostly from a learned potential's proposal. Each element's binding energies are tied to one measured line, so the functionals' agreement on their size shows little, and it's their changes between members that test them. The runs have a frozen core, and on our test molecules r²SCAN's 2p shifts of Al, Si, P and S were on average 6 to 7% larger than all-electron PySCF's, by up to 0.6 eV, and some metals' were off by as large a share or more. A small shift whose initial- and final-state parts nearly cancel can be off by a larger one. A member with unlike atoms of an element gives the sort that its note names. Unless the quantity names an element, that atom can be of another element from one member to the next, as the one that binds comes first. Outside metals each face has its own zero, its vacuum level, so a change of binding energy between faces includes that of their potentials, and spectra wouldn't show it as it stands. Members can differ in their site and coverage, and their own records have the known errors."], "members": [{"member": "MoO2Cl2", "note": "3d5/2 of Mo in MoO2Cl2, bonded to 2 O and 2 Cl, and to Ge of the surface; its own record has a doubt; its sort is unchecked against measurements. Its energy was slow to settle, probably as electrons drifted into a level that the hole pulls down, so every functional's value may include some or all of that transfer.", "r²SCAN": 235.4, "HSE06": 235.91, "PBEsol": 235.03}, {"member": "MoOCl4", "note": "3d5/2 of Mo in MoOCl4, bonded to O and 4 Cl; its own record has a doubt; its sort is unchecked against measurements. Its energy was slow to settle, probably as electrons drifted into a level that the hole pulls down, so every functional's value may include some or all of that transfer.", "r²SCAN": 235.05, "HSE06": 235.51, "PBEsol": 234.73}], "agreement": {"margin": 0.1, "all methods": {"on_each_member's_sign": {"agree": 2, "disagree": 0}, "on_each_pair's_order": {"agree": 1, "disagree": 0}}, "HSE06 against r²SCAN": {"on_each_member's_sign": {"agree": 2, "disagree": 0}, "on_each_pair's_order": {"agree": 1, "disagree": 0}, "mean_difference": 0.485, "mean_absolute_difference_as_percent_of_the_mean_size": 0.2, "mean_absolute_difference_in_changes_between_members_as_percent_of_their_mean_size": 14.3}, "PBEsol against r²SCAN": {"on_each_member's_sign": {"agree": 2, "disagree": 0}, "on_each_pair's_order": {"agree": 1, "disagree": 0}, "mean_difference": -0.345, "mean_absolute_difference_as_percent_of_the_mean_size": 0.1, "mean_absolute_difference_in_changes_between_members_as_percent_of_their_mean_size": 14.3}}}, {"quantity": "shift of the named atom's line from the free molecule's, in eV", "methods_and_checks": ["Plane-wave PAW DFT in VASP 6.6.1, as the difference of total energies with and without a core hole, corrected on a surface for the hole's periodic images. Each functional takes the same structure, which r²SCAN+rVV10 in our DFT code relaxed, mostly from a learned potential's proposal. Each element's binding energies are tied to one measured line, so the functionals' agreement on their size shows little, and it's their changes between members that test them. The runs have a frozen core, and on our test molecules r²SCAN's 2p shifts of Al, Si, P and S were on average 6 to 7% larger than all-electron PySCF's, by up to 0.6 eV, and some metals' were off by as large a share or more. A small shift whose initial- and final-state parts nearly cancel can be off by a larger one. A member with unlike atoms of an element gives the sort that its note names. Unless the quantity names an element, that atom can be of another element from one member to the next, as the one that binds comes first. Outside metals each face has its own zero, its vacuum level, so a change of binding energy between faces includes that of their potentials, and spectra wouldn't show it as it stands. Members can differ in their site and coverage, and their own records have the known errors."], "members": [{"member": "MoO2Cl2", "note": "3d5/2 of Mo in MoO2Cl2, bonded to 2 O and 2 Cl, and to Ge of the surface; counted from free MoO2Cl2's Mo bonded to 2 O and 2 Cl; its own record has a doubt; its sort is unchecked against measurements. Its energy was slow to settle, probably as electrons drifted into a level that the hole pulls down, so every functional's value may include some or all of that transfer.", "r²SCAN": -4.22, "HSE06": -4.36, "PBEsol": -4.12}, {"member": "MoOCl4", "note": "3d5/2 of Mo in MoOCl4, bonded to O and 4 Cl; counted from free MoOCl4's Mo bonded to O and 4 Cl; its own record has a doubt; its sort is unchecked against measurements. Its energy was slow to settle, probably as electrons drifted into a level that the hole pulls down, so every functional's value may include some or all of that transfer.", "r²SCAN": -5.02, "HSE06": -5.27, "PBEsol": -4.8}], "agreement": {"margin": 0.1, "all methods": {"on_each_member's_sign": {"agree": 2, "disagree": 0}, "on_each_pair's_order": {"agree": 1, "disagree": 0}}, "HSE06 against r²SCAN": {"on_each_member's_sign": {"agree": 2, "disagree": 0}, "on_each_pair's_order": {"agree": 1, "disagree": 0}, "mean_difference": -0.195, "mean_absolute_difference_as_percent_of_the_mean_size": 4.2, "mean_absolute_difference_in_changes_between_members_as_percent_of_their_mean_size": 13.7}, "PBEsol against r²SCAN": {"on_each_member's_sign": {"agree": 2, "disagree": 0}, "on_each_pair's_order": {"agree": 1, "disagree": 0}, "mean_difference": 0.16, "mean_absolute_difference_as_percent_of_the_mean_size": 3.5, "mean_absolute_difference_in_changes_between_members_as_percent_of_their_mean_size": 15.0}}}, {"quantity": "Cl 2p3/2 binding energy from the clean face's vacuum level, in eV", "methods_and_checks": ["Plane-wave PAW DFT in VASP 6.6.1, as the difference of total energies with and without a core hole, corrected on a surface for the hole's periodic images. Each functional takes the same structure, which r²SCAN+rVV10 in our DFT code relaxed, mostly from a learned potential's proposal. Each element's binding energies are tied to one measured line, so the functionals' agreement on their size shows little, and it's their changes between members that test them. The runs have a frozen core, and on our test molecules r²SCAN's 2p shifts of Al, Si, P and S were on average 6 to 7% larger than all-electron PySCF's, by up to 0.6 eV, and some metals' were off by as large a share or more. A small shift whose initial- and final-state parts nearly cancel can be off by a larger one. A member with unlike atoms of an element gives the sort that its note names. Unless the quantity names an element, that atom can be of another element from one member to the next, as the one that binds comes first. Outside metals each face has its own zero, its vacuum level, so a change of binding energy between faces includes that of their potentials, and spectra wouldn't show it as it stands. Members can differ in their site and coverage, and their own records have the known errors."], "members": [{"member": "MoO2Cl2", "note": "2p3/2 of Cl in MoO2Cl2, bonded to Mo, and to Ge of the surface; its sort is unchecked against measurements", "r²SCAN": 203.84, "HSE06": 203.83, "PBEsol": 203.81}, {"member": "MoOCl4", "note": "2p3/2 of Cl in MoOCl4, bonded to Mo, and to Ge of the surface; its sort is unchecked against measurements", "r²SCAN": 203.94, "HSE06": 203.88, "PBEsol": 203.91}], "agreement": {"margin": 0.1, "all methods": {"on_each_member's_sign": {"agree": 2, "disagree": 0}, "on_each_pair's_order": {"agree": 0, "disagree": 0, "too_close_to_tell": 1}}, "HSE06 against r²SCAN": {"on_each_member's_sign": {"agree": 2, "disagree": 0}, "on_each_pair's_order": {"agree": 0, "disagree": 0, "too_close_to_tell": 1}, "mean_difference": -0.035, "mean_absolute_difference_as_percent_of_the_mean_size": 0.0, "mean_absolute_difference_in_changes_between_members_as_percent_of_their_mean_size": null}, "PBEsol against r²SCAN": {"on_each_member's_sign": {"agree": 2, "disagree": 0}, "on_each_pair's_order": {"agree": 0, "disagree": 0, "too_close_to_tell": 1}, "mean_difference": -0.03, "mean_absolute_difference_as_percent_of_the_mean_size": 0.0, "mean_absolute_difference_in_changes_between_members_as_percent_of_their_mean_size": null}}}, {"quantity": "O 1s binding energy from the clean face's vacuum level, in eV", "methods_and_checks": ["Plane-wave PAW DFT in VASP 6.6.1, as the difference of total energies with and without a core hole, corrected on a surface for the hole's periodic images. Each functional takes the same structure, which r²SCAN+rVV10 in our DFT code relaxed, mostly from a learned potential's proposal. Each element's binding energies are tied to one measured line, so the functionals' agreement on their size shows little, and it's their changes between members that test them. The runs have a frozen core, and on our test molecules r²SCAN's 2p shifts of Al, Si, P and S were on average 6 to 7% larger than all-electron PySCF's, by up to 0.6 eV, and some metals' were off by as large a share or more. A small shift whose initial- and final-state parts nearly cancel can be off by a larger one. A member with unlike atoms of an element gives the sort that its note names. Unless the quantity names an element, that atom can be of another element from one member to the next, as the one that binds comes first. Outside metals each face has its own zero, its vacuum level, so a change of binding energy between faces includes that of their potentials, and spectra wouldn't show it as it stands. Members can differ in their site and coverage, and their own records have the known errors."], "members": [{"member": "MoO2Cl2", "note": "1s of O in MoO2Cl2, bonded to Mo, and to Ge of the surface; its own record has a doubt; its sort is unchecked against measurements. Its energy was slow to settle, probably as electrons drifted into a level that the hole pulls down, so every functional's value may include some or all of that transfer.", "r²SCAN": 535.6, "HSE06": 535.53, "PBEsol": 535.72}, {"member": "MoOCl4", "note": "1s of O in MoOCl4, bonded to Mo; its own record has a doubt; its sort is unchecked against measurements. Its energy was slow to settle, probably as electrons drifted into a level that the hole pulls down, so every functional's value may include some or all of that transfer.", "r²SCAN": 536.57, "HSE06": 536.52, "PBEsol": 536.66}], "agreement": {"margin": 0.1, "all methods": {"on_each_member's_sign": {"agree": 2, "disagree": 0}, "on_each_pair's_order": {"agree": 1, "disagree": 0}}, "HSE06 against r²SCAN": {"on_each_member's_sign": {"agree": 2, "disagree": 0}, "on_each_pair's_order": {"agree": 1, "disagree": 0}, "mean_difference": -0.06, "mean_absolute_difference_as_percent_of_the_mean_size": 0.0, "mean_absolute_difference_in_changes_between_members_as_percent_of_their_mean_size": 2.1}, "PBEsol against r²SCAN": {"on_each_member's_sign": {"agree": 2, "disagree": 0}, "on_each_pair's_order": {"agree": 1, "disagree": 0}, "mean_difference": 0.105, "mean_absolute_difference_as_percent_of_the_mean_size": 0.0, "mean_absolute_difference_in_changes_between_members_as_percent_of_their_mean_size": 3.1}}}, {"quantity": "shift from the substrate's own line, of a surface atom that the species has changed, in eV", "methods_and_checks": ["Plane-wave PAW DFT in VASP 6.6.1, as the difference of total energies with and without a core hole, corrected on a surface for the hole's periodic images. Each functional takes the same structure, which r²SCAN+rVV10 in our DFT code relaxed, mostly from a learned potential's proposal. Each element's binding energies are tied to one measured line, so the functionals' agreement on their size shows little, and it's their changes between members that test them. The runs have a frozen core, and on our test molecules r²SCAN's 2p shifts of Al, Si, P and S were on average 6 to 7% larger than all-electron PySCF's, by up to 0.6 eV, and some metals' were off by as large a share or more. A small shift whose initial- and final-state parts nearly cancel can be off by a larger one. A member with unlike atoms of an element gives the sort that its note names. Unless the quantity names an element, that atom can be of another element from one member to the next, as the one that binds comes first. Outside metals each face has its own zero, its vacuum level, so a change of binding energy between faces includes that of their potentials, and spectra wouldn't show it as it stands. Members can differ in their site and coverage, and their own records have the known errors."], "members": [{"member": "MoO2Cl2", "note": "3d5/2 of surface Ge bonded to 3 Ge, and to O of the species; its sort is unchecked against measurements", "r²SCAN": 0.39, "HSE06": 0.44, "PBEsol": 0.35}, {"member": "MoOCl4", "note": "3d5/2 of surface Ge bonded to 3 Ge, and to Cl of the species; its sort is unchecked against measurements", "r²SCAN": 0.47, "HSE06": 0.55, "PBEsol": 0.41}], "agreement": {"margin": 0.1, "all methods": {"on_each_member's_sign": {"agree": 2, "disagree": 0}, "on_each_pair's_order": {"agree": 0, "disagree": 0, "too_close_to_tell": 1}}, "HSE06 against r²SCAN": {"on_each_member's_sign": {"agree": 2, "disagree": 0}, "on_each_pair's_order": {"agree": 0, "disagree": 0, "too_close_to_tell": 1}, "mean_difference": 0.065, "mean_absolute_difference_as_percent_of_the_mean_size": 15.1, "mean_absolute_difference_in_changes_between_members_as_percent_of_their_mean_size": null}, "PBEsol against r²SCAN": {"on_each_member's_sign": {"agree": 2, "disagree": 0}, "on_each_pair's_order": {"agree": 0, "disagree": 0, "too_close_to_tell": 1}, "mean_difference": -0.05, "mean_absolute_difference_as_percent_of_the_mean_size": 11.6, "mean_absolute_difference_in_changes_between_members_as_percent_of_their_mean_size": null}}}]}